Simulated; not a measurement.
{"formula": "Ca2InRhO6", "space_group": "P2_1/c", "property": "surface energy and band edges", "of": {"face": "(1 0 -1)", "termination": "O, with O at 0.16 Å, O at 0.58 Å and Ca2InRh at 1.16 Å beneath it as cut"}, "method": {"name": "r²SCAN on a slab, with HSE06 for the band edges that are marked so", "program": "dft", "known_error": "Magnets with a gap are untested, and on ten faces of other crystals ionisation energies were on average 0.8 eV too low in r²SCAN and 0.4 eV off in HSE06, and up to 1.7 and 1.1 too low."}, "notes": ["The slab was started in the crystal's magnetic order, and no other was tried at the face.", "The moments are sizes, for each element's outermost atoms, however deep those lie. Each is within a sphere whose radius is about 0.4 of its atom's shortest bond, so a change in that bond at the face changes the value by that alone.", "The cut breaks 13.4 Ca–O (2.30 to 2.62 Å), 4.5 In–O (2.15 Å) and 4.5 Rh–O (1.91 to 1.92 Å) bonds per nm², for the two new faces together.", "The slab's atoms weren't shaken in DFT, so any distortion that orders the orbitals at the face may have been missed. In our tests with a U on six faces whose ions have a choice of orbitals, shaking lowered two surface energies, by 12 and 23%.", "The slab is bare and stoichiometric. A learned potential (PET-OMat) chose its cut and starting positions, from which r²SCAN relaxed it, with its middle held. A reconstruction may have been missed.", "The remaining notes are on the crystal's structure and ground state.", "r²SCAN can choose the wrong magnetic order, or give one to a crystal that really has none."], "caution": "Some of these results are doubtful; see the notes after them.", "structure": {"cell": {"a": 5.442, "b": 5.697, "c": 9.481, "beta": 124.3}, "sites": [["Ca", "4e", 0.2639, 0.0602, 0.7498], ["In", "2a", 0, 0, 0], ["Rh", "2d", 0.5, 0, 0.5], ["O", "4e", 0.1531, 0.045, 0.2602], ["O", "4e", 0.2625, 0.6842, 0.0491], ["O", "4e", 0.3771, 0.2102, 0.0616]], "relaxed_in": "r²SCAN", "starting_structure": "a calculated one from the Alexandria database", "slab": {"atoms": 120, "thickness_A": 16.3, "surface_cell": {"a": 7.83, "b": 11.39, "gamma": 90.0}}}, "values": {"surface_energy_J_per_m2": 1.33, "ionisation_energy_eV": 5.42, "electron_affinity_eV": 5.3, "ionisation_energy_hse06_eV": 6.49, "electron_affinity_hse06_eV": 5.1, "gap_at_face_eV": 0.12, "tensile_surface_stress_averaged_over_directions_N_per_m": 0.9, "outer_atoms_move_out_from_slab_middle_A": {"O": -0.22}, "moment_within_spheres_of_topmost_atoms_μB": {"Rh": 0.79}, "their_moment_within_spheres_in_the_crystal_μB": {"Rh": 0.92}}, "ground_state": {"method": "r²SCAN", "program": "dft", "energy_above_hull_meV_per_atom": 45, "magnetic_order": "antiferromagnetic"}, "notes_on_the_results": {"notes": ["The surface stress isn't converged with thickness: a thinner slab gives 0.5 N/m.", "The remaining notes are on the crystal's structure and ground state.", "Without a U, the gap in r²SCAN of a compound with moments on an open d shell can be several times too narrow.", "The ground state leaves out spin–orbit coupling, which is strong on Rh, and can change or remove the moments, and with them the order and any gap."]}, "run_times": {"this_property": ["The learned potential PET-OMat, first guess at the structure, which DFT may not use (40 atoms): 8 s on 4 vCPUs (AMD EPYC).", "The learned potential PET-OMat, screening and relaxations of candidate slabs, 5 runs: from 2.0 min (at most 96 atoms, 1 face) to 14 min (at most 200 atoms, 8 faces) on 16 vCPUs (AMD EPYC), summing to 26 min.", "r²SCAN relaxation in a fixed cell, 10 runs (spin-polarised, cell with vacuum): from 2.6 min (80 atoms, 9 k-points, 7 steps) to 20 min (120 atoms, 20 k-points, 6 steps) on 16 vCPUs (Intel Xeon), summing to 86 min.", "r²SCAN single point, 17 runs (spin-polarised): from 58 s (40 atoms, 72 k-points) to 43 min (120 atoms, 35 k-points, cell with vacuum) on 16 vCPUs (Intel Xeon), summing to 2.0 h.", "r²SCAN single point with band energies, 6 runs (spin-polarised): from 17 s (40 atoms, 16 k-points, bands at 1 k-point) to 29 min (120 atoms, 35 k-points, bands at 17 k-points, cell with vacuum) on 16 vCPUs, summing to 71 min.", "HSE06 single point with band energies (40 atoms, 16 k-points, bands at 2 k-points, spin-polarised): 66 s on 32 vCPUs (AMD EPYC).", "HSE06 single point, 4 runs (80 atoms, spin-polarised, cell with vacuum): from 22 min to 35 min (both of those: 6 k-points) on 16 vCPUs (Intel Xeon), summing to 1.9 h.", "Together these used 112 vCPU-hours.", "These runs were for 4 cuts of its faces together."]}}